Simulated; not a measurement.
{"formula": "SrLaMnFeO6", "space_group": "Pmma", "property": "refractive index and optical absorption", "method": {"name": "r²SCAN+U by independent particles, moved to HSE06's gap, without excitons, local fields, phonons or spin–orbit coupling", "program": "dft", "known_error": "We have no test on magnets, and in our tests on 54 other crystals with direct gaps over 1.2 eV, it missed the refractive index measured below the gap by 3% on average."}, "notes": ["In a magnet one shift for all transitions is crude, and those within an ion's own shell, which colour many such crystals, are missing. r²SCAN+U misplaces the f levels of La, so the transitions from or to them are unreliable.", "The onsets share the error of HSE06's gap. In our tests on 44 magnetic insulators of 3d metals, HSE06 missed the measured gap, mostly an edge of absorption, by 0.7 eV on average, and was usually too wide.", "Coordinates of k are in the reciprocal axes of the conventional cell.", "The remaining notes are on the crystal's structure and ground state.", "In our tests on oxides, the gap in r²SCAN with a U missed measured ones by 0.5 eV on average, and was about as often too wide as too narrow.", "r²SCAN+U can choose the wrong magnetic order, or give one to a crystal that really has none."], "values": {"refractive_index_at_long_wavelengths": 2.46, "electronic_permittivity": 6.05, "refractive_index_at_589_nm": 2.71, "refractive_index_at_589_nm_by_polarisation": {"along a": 2.74, "along b": 2.62, "along c": 2.77}, "birefringence_at_long_wavelengths": 0.094, "birefringence_at_589_nm": 0.146, "abbe_number": null, "onset_of_direct_absorption_at_1_per_μm_eV": 2.45, "onset_above_band_gap_eV": 0.52, "onset_of_direct_absorption_at_10_per_μm_eV": 2.8, "direct_absorption_at_589_nm_per_μm": 0, "efficiency_of_an_ideal_solar_cell_0.5_μm_thick_by_direct_absorption_percent": 10.7}, "structure": {"cell": {"a": 5.488, "b": 7.683, "c": 10.99}, "sites": [["Sr", "2e", 0.25, 0, 0.1182], ["Sr", "2f", 0.25, 0.5, 0.122], ["La", "2e", 0.25, 0, 0.6288], ["La", "2f", 0.25, 0.5, 0.6297], ["Mn", "4k", 0.25, 0.2535, 0.8776], ["Fe", "4k", 0.25, 0.2468, 0.3727], ["O", "2e", 0.25, 0, 0.3451], ["O", "2e", 0.25, 0, 0.8526], ["O", "2f", 0.25, 0.5, 0.4018], ["O", "2f", 0.25, 0.5, 0.8954], ["O", "4g", 0, 0.2316, 0], ["O", "4h", 0, 0.2178, 0.5], ["O", "8l", 0.0168, 0.2749, 0.7519]], "relaxed_in": "r²SCAN+U (U = 1.7 eV on Mn and 2.5 eV on Fe)", "starting_structure": "a calculated one from the Materials Project"}, "ground_state": {"method": "r²SCAN+U", "program": "dft", "energy_above_hull_meV_per_atom": 20, "magnetic_order": "antiferromagnetic"}, "notes_on_the_results": {"notes": ["Every transition is moved up by 0.90 eV, which makes the least direct gap 2.32 eV, as in HSE06. The band gap in HSE06 is 1.92 eV, and without phonons nothing is absorbed between the two.", "The transition across r²SCAN+U's least direct gap, at the zone-boundary point k = (0, 0, 0.5), is weak: its Kane energy 2|p|²/m is 0.29 eV, as a mean over polarisations (0.87 along a, 0.00 along b and 0.00 along c). The first transition at that point whose mean Kane energy is 1 eV or more lies 0.50 eV higher.", "Some polarisation reaches 1 per μm at 2.34 eV, and at 2.59 eV all of them do, a spread of 0.26 eV. By axis, it is first reached at 2.34 eV along a, 2.59 eV along b and 2.46 eV along c.", "Up to 9 eV, the mean ε₂, smoothed by 0.1 eV, has peaks of 6.5 at 3.5 eV and 6.9 at 5.1 eV.", "The mean index rises by 0.3550 from 656 to 486 nm, for an Abbe number of 4.8, which doesn't count, since the crystal absorbs at or near those wavelengths.", "Sunlight (AM1.5G) offers 16.4 mA/cm² above the band gap of 1.92 eV, of which a film 500 nm thick on a mirror, with no reflection at its front, absorbs 7.3 by direct transitions. With only the radiative loss of a perfect absorber with that gap, a film's efficiency would be 10.7%. With so indirect a gap a real film also absorbs with a phonon's help, as silicon does, and could be far more efficient.", "The remaining notes are on the crystal's structure and ground state.", "The crystal's relaxation began in space group P2/c with 40 atoms in the primitive cell, and ended within 0.03 Å of the higher symmetry of space group Pmma.", "The crystal lies 20 meV per atom above another structure of this formula, one from the Materials Project in space group Pc."]}, "run_times": {"this_property": ["HSE06 single point with band energies (40 atoms, 16 k-points, bands at 5 k-points, spin-polarised): 3.1 min on 32 vCPUs (Intel Xeon).", "r²SCAN+U single point with independent-particle optics (40 atoms, 96 k-points, 48-point k-mesh for the optics, 390 bands, k·p interpolation between the k-points, spin-polarised): 5.1 min on 16 vCPUs (Intel Xeon).", "r²SCAN+U single point with independent-particle optics (40 atoms, 96 k-points, 1 k-point for the optics, 158 empty bands, spin-polarised): 3.5 min on 16 vCPUs (Intel Xeon).", "Together these used 4.0 vCPU-hours."]}}